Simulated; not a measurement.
{"formula": "VCrRuSi", "space_group": "F-43m", "property": "Mössbauer parameters", "of": {"nucleus": "99Ru"}, "method": {"name": "r²SCAN", "program": "dft", "known_error": "In our tests its isomer shifts missed 11 measured ones by 0.06 mm/s on average, of a range of 1.9."}, "notes": ["The parameters are for atoms at rest. Velocities are for the γ ray of 89.4 keV.", "The hyperfine field rests on the calculated magnetic order, leaves out its orbital and dipolar parts, which can be as large, and isn't given as a value. In our tests on two oxides, with parallel spins, it was 0.9 and 2.9 times the measured one.", "The isomer shift is against Ru metal, from the density at the nucleus by a straight line that is fitted to the measured shifts of 11 sites. Four of those are complex ions, which we calculated in salts of our own choice.", "The remaining notes are on the crystal's structure and ground state.", "r²SCAN puts the magnetic metals Cr, Fe and Co too low in energy beside many of their compounds, so one that has been made can seem unstable, most of all where that element is among its competing phases.", "r²SCAN can give a metal moments that are too large, or that the real one lacks, and can choose the wrong order."], "structure": {"cell": {"a": 5.845}, "sites": [["V", "4a", 0, 0, 0], ["Cr", "4c", 0.25, 0.25, 0.25], ["Ru", "4d", 0.75, 0.75, 0.75], ["Si", "4b", 0.5, 0.5, 0.5]], "relaxed_in": "r²SCAN", "starting_structure": "a calculated one from the Open Quantum Materials Database"}, "values": {"sites": {"Ru": {"isomer_shift_mm_per_s": -0.17, "quadrupole_coupling_mm_per_s": 0, "contact_hyperfine_field_T": null}}}, "ground_state": {"method": "r²SCAN", "program": "dft", "energy_above_hull_meV_per_atom": 34, "magnetic_order": "ferrimagnetic"}, "notes_on_the_results": {"notes": ["At Ru the calculation gives a contact hyperfine field of −8.2 T, counted as positive along the crystal's net spin moment.", "By Löwdin's projections, Ru's d orbitals hold 7.46 electrons. These counts move charge from anions to cations, so they compare only between sites with like neighbours, and to about 0.03 electron."]}, "run_times": {"this_property": ["r²SCAN single point with electric field gradients (4 atoms, 27×27×27 k-mesh, spin-polarised): 30 s on 16 vCPUs (AMD EPYC).", "r²SCAN single point with electric field gradients (4 atoms, 20×20×20 k-mesh, spin-polarised): 72 s on 4 vCPUs (AMD EPYC).", "r²SCAN single point (4 atoms, 16×16×16 k-mesh, spin-polarised): 58 s on 4 vCPUs (AMD EPYC).", "Together these used 17 vCPU-minutes."]}}